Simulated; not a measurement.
{"formula": "LaRuO4F", "space_group": "C2/m", "property": "magnetic ordering temperature, exchange couplings and magnons", "method": {"name": "r²SCAN fit to collinear orders' energies, with a classical Monte Carlo", "program": "The DFT code and UppASD 6.0.2", "known_error": "On insulators in our tests, it came within a quarter of the measured ordering temperature for 8 of 17, and was mostly too high."}, "notes": ["The couplings are from the energies of collinear orders, with the relaxed crystal held. 19 runs were made, in cells of up to 28 atoms. The k-meshes have 24 to 45 points.", "The magnons are from linear spin-wave theory without anisotropy.", "The Curie–Weiss temperature is much rougher than an ordering temperature, and can have the wrong sign where couplings compete.", "A coupling's neighbours are the number of such pairs that an atom of its first site has, on average.", "With the same couplings, quantum spins S would have mean-field and Curie–Weiss temperatures (S + 1)/S times as large as these classical ones.", "The remaining notes are on the crystal's structure and ground state.", "r²SCAN can choose the wrong magnetic order, or give one to a crystal that really has none."], "caution": "Some of these results are doubtful; see the notes after them.", "values": {"neel_temperature_K": 21, "mean_field_temperature_K": 44, "curie_weiss_temperature_K": -38, "model_keeps_the_order": true, "magnon_bandwidth_meV": 14, "fastest_magnon_speed_km_per_s": 5.8, "slowest_magnon_speed_km_per_s": 2.7, "mean_spins_with_what_they_induce_μB": {"Ru": 2.0}, "chief_couplings": [{"pair": "Ru–Ru", "distance_Å": 4.31, "neighbours": 1, "spins": "opposed", "J_meV": -6.28}, {"pair": "Ru–Ru", "distance_Å": 4.75, "neighbours": 1, "spins": "opposed", "J_meV": -2.15}, {"pair": "Ru–Ru", "distance_Å": 4.92, "neighbours": 2, "spins": "parallel", "J_meV": -0.49}, {"pair": "Ru–Ru", "distance_Å": 6.2, "neighbours": 4, "spins": "opposed", "J_meV": -0.52}, {"pair": "Ru–Ru", "distance_Å": 6.25, "neighbours": 2, "spins": "parallel", "J_meV": 0.3}, {"pair": "Ru–Ru", "distance_Å": 6.77, "neighbours": 1, "spins": "opposed", "J_meV": -0.08}, {"pair": "Ru–Ru", "distance_Å": 7.1, "neighbours": 2, "spins": "parallel", "J_meV": 0.48}, {"pair": "Ru–Ru", "distance_Å": 7.54, "neighbours": 2, "spins": "parallel", "J_meV": 0.1}]}, "structure": {"cell": {"a": 9.836, "b": 7.543, "c": 7.105, "beta": 105.62}, "sites": [["La", "4i", 0.2045, 0, 0.1067], ["Ru", "4i", 0.3518, 0, 0.7142], ["O", "4i", 0.2509, 0, 0.4736], ["O", "4i", 0.4676, 0, 0.2591], ["O", "8j", 0.1962, 0.3257, 0.1425], ["F", "4i", 0.0163, 0, 0.8249]], "relaxed_in": "r²SCAN", "starting_structure": "a calculated one from the Alexandria database"}, "ground_state": {"method": "r²SCAN", "program": "dft", "energy_above_hull_meV_per_atom": 94, "magnetic_order": "antiferromagnetic"}, "notes_on_the_results": {"notes": ["They are fitted to E = −Σ J e·e over pairs of unit vectors, so a positive J favours parallel spins. There are 10 couplings, out to 8.7 Å, which take in those of longer bonds. Of the couplings, 2 are too small to tell from none, and taken as none. The fit has no separate term for one bond within that reach, at 8.66 Å, so its coupling is either missing or taken in by others. The fit misses the energies by 0.05 meV per spin, where those energies span 11 meV per spin.", "All of one atom's couplings add up to: Ru +11.4 meV. In such a sum each counts as positive where it favours this order. In the model, parallel spins lie 11 meV per spin above this order, with the structure held.", "In the model this order is stable against every small turn, so no spiral, canting or other order lies lower.", "The remaining notes are on the crystal's structure and ground state.", "Without a U, the gap in r²SCAN of a compound with moments on an open d shell can be several times too narrow.", "The ground state leaves out spin–orbit coupling, which is strong on Ru, and can change or remove the moments, and with them the order and any gap."]}, "run_times": {"this_property": ["r²SCAN single point, 17 runs (28 atoms, spin-polarised): from 7 s (24 k-points) to 45 s (3×3×3 k-mesh) on 16 vCPUs, summing to 4.7 min.", "r²SCAN single point, 2 runs (14 atoms, 45 k-points, spin-polarised): 8 to 12 s each on 4 vCPUs (AMD EPYC).", "UppASD, classical Heisenberg Monte Carlo temperature scan with the model's ground state and spin waves (4 spins and 30 couplings per cell, supercells of some thousands of spins): 30 s on 16 vCPUs (AMD EPYC).", "Together these used 84 vCPU-minutes."]}}